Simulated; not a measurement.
{"formula": "Ba2InF8", "space_group": "C2/m", "property": "magnetic ordering temperature, exchange couplings and magnons", "method": {"name": "r²SCAN linear response, with a classical Monte Carlo", "program": "The DFT code and UppASD 6.0.2", "known_error": "Our tests had too few crystals with such spins to give its error."}, "notes": ["These values belong to the calculated collinear order, which may well not be the real one, and another order would have others.", "The spins are turned slightly, with all the electrons free to relax, and the energy is mapped on E = −Σ J e·e over pairs of unit vectors, so a positive J favours parallel spins.", "The response is on a k-mesh of 243 points, with 122 empty bands and a smearing of 0.05 eV.", "The Curie–Weiss temperature is much rougher than an ordering temperature, and can have the wrong sign where couplings compete.", "With the same couplings, quantum spins S would have mean-field and Curie–Weiss temperatures (S + 1)/S times as large as these classical ones.", "An element's sites are numbered as they come in the structure.", "The remaining notes are on the crystal's structure and ground state.", "Where the moments lie on non-metals, the gap in r²SCAN can be far narrower than a hybrid functional's.", "r²SCAN can choose the wrong magnetic order, or give one to a crystal that really has none."], "caution": "Some of these results are doubtful; see the notes after them.", "structure": {"cell": {"a": 14.996, "b": 4.425, "c": 5.378, "beta": 110.53}, "sites": [["Ba", "4i", 0.3234, 0, 0.3125], ["In", "2a", 0, 0, 0], ["F", "4i", 0.0862, 0, 0.3895], ["F", "4i", 0.1253, 0, 0.9263], ["F", "4i", 0.2803, 0, 0.7496], ["F", "4i", 0.4959, 0, 0.1762]], "relaxed_in": "r²SCAN", "starting_structure": "a calculated one from the Alexandria database"}, "values": {"curie_temperature_K": null}, "ground_state": {"method": "r²SCAN", "program": "dft", "energy_above_hull_meV_per_atom": 98, "magnetic_order": "ferromagnetic", "kind_of_order_is_decided_in_this_method": false}, "notes_on_the_results": {"notes": ["None of the figures below is given as a value, since its spins lie on molecules or small clusters, whose atoms turn together, and the model takes each atom for a spin of its own.", "In this calculation it is an insulator, with a gap of 0.27 eV. That is judged on a k-mesh, between whose points so narrow a gap may close. Its spins are F4 0.50 μB, with what they induce around them.", "The chief couplings in meV, each with the first atom's number of such neighbours: F4–F4 +353.0 (1 at 1.94 Å), +0.7 (1 at 3.44 Å), +0.02 (2 at 4.43 Å), −0.44 (2 at 5.38 Å).", "All of one atom's couplings add up to: F4 +353 meV. The model fades them out between 7 and 14 Å, and each sum is of the faded ones, though the chief couplings are given whole.", "This order isn't quite stable in the model, but cooling it in UppASD finds nothing that is lower by a thousandth of its energy.", "In a classical Monte Carlo (UppASD) it is disordered even at a twenty-fifth of the 1370 K of mean field, so no ordering temperature or magnons are given. Its couplings of over a twentieth of the strongest join the spins only into small groups. The Curie–Weiss temperature is +1360 K for these classical spins.", "The remaining notes are on the crystal's structure and ground state.", "The magnetic order is undecided, since the lowest states are too close to rank with confidence.", "The gap depends on the order: in r²SCAN and on the same k-points, another state, with opposed spins and no net moment, has a gap that is 0.13 eV wider."]}, "run_times": {"this_property": ["r²SCAN single point (11 atoms, 100 k-points, spin-polarised, light settings): 10 s on 4 vCPUs (AMD EPYC).", "r²SCAN single point with exchange couplings (11 atoms, 243 k-points, spin-polarised): 4.1 min on 16 vCPUs (Intel Xeon).", "UppASD, classical Heisenberg Monte Carlo temperature scan with the model's ground state and spin waves (2 spins and 137 couplings per cell, supercells of some thousands of spins): 6 s on 16 vCPUs (Intel Xeon).", "Together these used 68 vCPU-minutes."]}}